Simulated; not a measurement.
{"formula": "NbO2", "space_group": "I4_1/a", "property": "point defect", "of": {"defect": "interstitial H"}, "method": {"name": "r²SCAN supercell at one k-point, searched from several starting structures in PBEsol, corrected for its size, and set against HSE06's band edges", "program": "VASP 6.6.1, with our DFT code for the band edges and the permittivity, and pydefect 0.10.1 for the correction", "known_error": "Hydrogen's levels were 0.07 eV from measured ones on average in eight semiconductors; formation energies were 0.5 eV off for Schottky and Frenkel pairs, nearly all in halides, and a like calculation of neutral oxygen vacancies was 0.8 eV off."}, "notes": ["Charges from +1 to −1 were calculated, in a supercell of 72 atoms whose images lie 9.7 Å apart. There, at one mean-value k-point, away from Γ, VASP relaxed 15 defect structures with PBEsol, and then, with r²SCAN, the best at each charge that the defect held. A relaxation stops, often at its first step in the second functional, once it is predicted to gain under 4 meV more in the first or 8 meV in the second, and that gain is counted. One that runs out of steps may have up to 50 meV left. The size correction (after Kumagai and Oba) uses a static permittivity of 21 to 32 by axis.", "H₂ is taken as no richer than at 1000 K and 1 bar, and all else is at 0 K. Steam and hydrogen's other gaseous compounds are counted only as solids at 0 K, so in a crystal that hydrogen reduces easily the true formation energy is higher.", "Only its likeliest places were calculated, so a lower one may have been missed. Only the nearest neighbours are listed, so longer bonds may be left out.", "The remaining notes are on the crystal's structure and ground state.", "A crystal with this formula and space group has been made, but this one began from another, predicted structure, and needn't have the same arrangement of atoms."], "structure": {"origin_choice": 2, "cell": {"a": 9.688, "c": 5.991}, "sites": [["Nb", "16f", 0.0115, 0.0078, 0.2767], ["O", "16f", 0.1027, 0.4012, 0.0078], ["O", "16f", 0.1094, 0.3851, 0.4868]], "relaxed_in": "r²SCAN", "starting_structure": "a calculated one from the Open Quantum Materials Database"}, "values": {"host_band_gap_eV": 1.28, "stable_charges": [1, -1], "transition_levels": [{"charges": "+1/-1", "above_valence_band_eV": 1.06, "below_conduction_band_eV": 0.22}], "formation_energy_with_fermi_level_at_valence_band_top_eV": {"+1": 0.59, "-1": 2.71}, "formation_energy_with_fermi_level_in_mid_gap_eV": 1.23, "growth_for_these_energies": {"favours_the_defect": "most", "chemical_potentials_from_elements_at_0_K_eV": {"H": -0.71}, "in_equilibrium_with": ["H₂ gas at 1000 K and 1 bar"]}}, "ground_state": {"method": "r²SCAN", "program": "our DFT code", "energy_above_hull_meV_per_atom": 0, "magnetic_order": "none"}, "notes_on_the_results": {"notes": ["Aligned by the mean electrostatic potential, HSE06's valence-band top lies 0.45 eV below r²SCAN's, and its conduction-band bottom 0.33 eV above r²SCAN's, whose gap is 0.50 eV with the supercell's settings. Unless it is said below, a deep level stays put while those edges move, so its depth changes by that edge's shift.", "The level (+1/−1) takes more than one electron at once (negative U), and there the charge 0 lies 0.21 eV higher by a hydrogen-like estimate.", "At a charge of +1, it has 1 O at 0.99 Å. At a charge of −1, it has 3 Nb at 1.85 to 2.11 Å and 3 O at 1.99 to 2.11 Å.", "The remaining notes are on the crystal's structure and ground state.", "At its size, the gap in r²SCAN is typically 20 to 40% too narrow, by our tests, and can be under half the real one."]}, "run_times": {"this_property": ["Our DFT code, r²SCAN single point (24 atoms, 32 k-points): 9 s on 4 vCPUs (AMD EPYC).", "Our DFT code, HSE06 single point with band energies (24 atoms, 81 k-points, bands at 2 k-points): 2.3 min on 16 vCPUs (AMD EPYC).", "Our DFT code, r²SCAN single point with band energies (24 atoms, 81 k-points, bands at 4 k-points): 13 s on 4 vCPUs (AMD EPYC).", "Our DFT code, r²SCAN DFPT Γ-point phonons, permittivity and Born charges with their ground state (24 atoms, 160 k-points, further k-points of its own for the field's response): 1.9 min on 16 vCPUs (AMD EPYC).", "pydefect, finite-size charge corrections, 15 runs: 2 to 3 s each on 4 vCPUs, summing to 38 s.", "Its runs, timed or not, include those on the perfect crystal, and any on an element, but not those behind its hull of competing phases."]}}